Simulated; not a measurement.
{"formula": "Sr2LaAu2", "space_group": "P4/mbm", "property": "Mössbauer parameters", "of": {"nucleus": "197Au"}, "method": {"name": "r²SCAN", "program": "dft", "known_error": "Those of linear gold(I) were 11 to 38% too small, and those of square-planar gold(III) up to 1.9 mm/s off, most of all where the measured one is near zero."}, "notes": ["Spin–orbit coupling is left out, which can move the gradients at and beside Au. In our tests it moved some heavy elements' by next to nothing, and Bi's in Bi₂Se₃ by over half.", "The line was fitted to shifts from −1.47 to +2.45 mm/s, so one outside that range may be further off."], "values": {"sites": {"Au": {"isomer_shift_mm_per_s": null, "quadrupole_splitting_mm_per_s": -0.8, "Vzz_1e21_V_per_m2": -6.95, "asymmetry": 0.73, "Vzz_axis": "at right angles to c (towards a neighbouring Au)"}}}, "structure": {"cell": {"a": 8.182, "c": 4.671}, "sites": [["Sr", "4g", 0.1627, 0.6627, 0], ["La", "2b", 0, 0, 0.5], ["Au", "4h", 0.3658, 0.8658, 0.5]], "relaxed_in": "r²SCAN", "starting_structure": "a calculated one from the Alexandria database"}, "ground_state": {"method": "r²SCAN", "program": "dft", "energy_above_hull_meV_per_atom": 69, "magnetic_order": "none"}, "notes_on_the_results": {"notes": ["The parameters are for atoms at rest. Velocities are for the γ ray of 77.3 keV. The splitting has the sign of eQVzz, for the ground level's tabulated quadrupole moment Q of +547 mb (Stone, IAEA, INDC(NDS)-0833, 2021).", "At Au the isomer shift comes out as +6.94 mm/s.", "By Löwdin's projections in the DFT code, Au's d orbitals hold 9.66 electrons, and dxy + dx²−y² − (dxz + dyz)/2 − dz² is −0.02, with z along the axis of Vzz. These counts move charge from anions to cations, so they compare only between sites with like neighbours, and to about 0.03 electron. A positive imbalance makes Vzz more positive, but uneven p orbitals, which aren't counted, often outweigh it.", "The isomer shift is against a source in Pt, from the density at the nucleus by a straight line that is fitted to the measured shifts of 12 sites. It misses those by nearly a fifth of their range, so the shift isn't given as a value."]}, "run_times": {"this_property": ["r²SCAN single point with electric field gradients (10 atoms, 1,176 k-points): 60 s on 4 vCPUs (Intel Xeon).", "r²SCAN single point with electric field gradients on a coarser k-mesh as a check (10 atoms, 576 k-points): 72 s on 4 vCPUs (Intel Xeon).", "r²SCAN single point (10 atoms, 300 k-points): 27 s on 4 vCPUs (AMD EPYC).", "Together these used 11 vCPU-minutes."]}}